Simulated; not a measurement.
{"formula": "AuAsTe", "space_group": "Ima2", "property": "plasma frequency and Fermi velocity", "method": {"name": "r²SCAN+rVV10", "program": "The DFT code and BoltzTraP2 26.3.1", "known_error": "In our tests on 28 metals, its plasma frequencies missed the measured ones by 13% in the median and were mostly too high, most of all in the magnets Fe and FeSn, at 1.7 and 2.6 times the measured."}, "notes": ["BoltzTraP2 interpolated the bands from 418 irreducible k-points. The sums over the Fermi surface are at 300 K, without spin–orbit coupling. The plasma frequency is Drude's, unscreened. All electrons are taken to have one mean free path λ, which isn't calculated. Correlations that make electrons heavier are left out."], "structure": {"cell": {"a": 3.938, "b": 12.582, "c": 6.196}, "sites": [["Au", "4b", 0.25, 0.2296, 0], ["As", "4b", 0.25, 0.6011, 0.4528], ["Te", "4b", 0.25, 0.6223, 0.0325]], "relaxed_in": "r²SCAN+rVV10", "starting_structure": "a calculated one from the Alexandria database"}, "values": {"plasma_frequency_eV": 4.19, "rms_fermi_velocity_1e5_m_per_s": 7.52, "resistivity_times_mean_free_path_1e-16_ohm_m2": 22.5, "lowest_plasma_frequency_eV": 2.38, "highest_plasma_frequency_eV": 4.93, "resistivity_times_mean_free_path_along_best_axis_1e-16_ohm_m2": 16.9, "resistivity_times_mean_free_path_along_worst_axis_1e-16_ohm_m2": 57.4}, "ground_state": {"method": "r²SCAN+rVV10", "program": "dft", "energy_above_hull_meV_per_atom": 74, "magnetic_order": "none"}, "notes_on_the_results": {"notes": ["The plasma frequency is 4.93 eV along a, 4.76 along b and 2.38 along c, with a root mean square of 4.19. On their own k-mesh, these sums have 0.30 states per eV and atom at the Fermi level.", "The resistivity times λ is 16.9 × 10⁻¹⁶ Ω m² along b, 17.7 along a and 57.4 along c, with a harmonic mean of 22.5.", "The remaining notes are on the crystal's structure and ground state.", "The crystal's relaxation began in space group C2 with 6 atoms in the primitive cell, and ended within 0.03 Å of the higher symmetry of space group Ima2."]}, "run_times": {"this_property": ["r²SCAN+rVV10 single point with band energies, 3 runs (6 atoms, 324 k-points): from 18 s (bands at 138 k-points) to 20 s (bands at 418 k-points) on 16 vCPUs (Intel Xeon), summing to 56 s.", "BoltzTraP2, band interpolation and Boltzmann transport, 2 runs (6 atoms, 3 bands): 6 s (138 irreducible k-points) and 6 s (418 irreducible k-points) on 4 vCPUs (AMD EPYC).", "Together these used 16 vCPU-minutes."]}}